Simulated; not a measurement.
{"formula": "RbTaI6", "space_group": "F-43m", "property": "band gap under pressure", "method": {"name": "r²SCAN+rVV10, from cells of slightly less and more volume with the shape and atoms relaxed, at 0 K", "program": "dft", "known_error": "In our tests of r²SCAN on nine mostly stiff crystals without moments, the gap's dE/d ln V was on average 1.0 eV from the measured one and its dE/dP 7 meV per GPa, though a soft crystal's error per GPa can be many times that."}, "notes": ["The slopes leave out spin–orbit coupling, which can change them.", "The remaining notes are on the crystal's structure and ground state.", "With spin–orbit coupling a gap in r²SCAN+rVV10 is usually too narrow, so it needn't be nearer the real one than the gap without."], "caution": "The crystal's structure or ground state is in some doubt; see the notes after the results.", "values": {"gap_slope_with_pressure_meV_per_GPa": -170, "gap_slope_with_log_volume_eV": 1.97, "least_direct_gap_slope_with_log_volume_eV": 1.91, "hydrostatic_bulk_modulus_GPa": 11.6}, "structure": {"cell": {"a": 11.304}, "sites": [["Rb", "4a", 0, 0, 0], ["Ta", "4c", 0.25, 0.25, 0.25], ["I", "24g", 0.0066, 0.25, 0.25]], "relaxed_in": "r²SCAN+rVV10", "starting_structure": "a calculated one, made by putting other elements into a structure from the Materials Project or the Crystallography Open Database and relaxing it with the learned potential PET-OMat"}, "ground_state": {"method": "r²SCAN+rVV10", "program": "dft", "energy_above_hull_meV_per_atom": 43, "band_gap_eV": 1.03, "band_gap_with_spin_orbit_eV": 0.84, "magnetic_order": "none"}, "notes_on_the_results": {"notes": ["With 2% less and more volume (steps of 0.02 in ln V), and the shape and atoms relaxed, the pressure changes by +0.25 and −0.21 GPa, which is a bulk modulus of 11.6 GPa.", "The r²SCAN+rVV10 gap changes by −40 meV when squeezed and by +39 meV when stretched, so dE/d ln V is 1.97 eV and dE/dP is −169.7 meV per GPa.", "The least direct gap changes by −39 meV when squeezed and by +38 meV when stretched, so its dE/d ln V is 1.91 eV and its dE/dP is −164.8 meV per GPa.", "The remaining notes are on the crystal's structure and ground state.", "The crystal lies 43 meV per atom above another structure of this formula, one built by analogy with a form of CsTaI₆, in space group C2/c.", "At its size, the gap in r²SCAN+rVV10 is typically 20 to 40% too narrow, by our tests, and can be under half the real one."]}, "run_times": {"this_property": ["r²SCAN+rVV10 relaxation in a fixed cell, 2 runs (8 atoms, 5×5×5 k-mesh): 27 s (1 step) and 33 s (3 steps) on 4 vCPUs (Intel Xeon).", "r²SCAN+rVV10 relaxation in a fixed cell (8 atoms, 5×5×5 k-mesh, 3 steps): 18 s on 16 vCPUs (Intel Xeon).", "r²SCAN+rVV10 single point with band energies, 3 runs (8 atoms, 3×3×3 k-mesh, bands at 9 k-points): 13 to 14 s each on 4 vCPUs (Intel Xeon), summing to 40 s.", "Together these used 11 vCPU-minutes."]}}